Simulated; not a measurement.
{"property": "formation energy and charge levels of a defect in a 2D semiconductor or insulator", "host": "monolayer MoS₂ (2H)", "formula": "MoS2", "defect": "Al on a site of Mo beside O on a site of S", "symbol": "Al_Mo–O_S", "series": ["Atoms on a site of Mo, beside O on a site of S, in monolayer MoS₂, with what is put in changing", "Monolayers with Al on the site of a cation beside O on the site of an anion, with the host changing"], "method": "Plane-wave PAW DFT in our DFT code, on a free-standing monolayer that repeats only in its plane, with no symmetry and no vibrations. r²SCAN+rVV10 made 80 rough relaxations in a cell of 48 sites at one k-point, from different sites, remade bonds, random moves and net spins, and from the lowest neutral shapes among 120 relaxations in a learned potential. The search had no starts from the learned potential PET-MAD. In 3,051 other cases its starts gave a neutral form over 0.1 eV (4% of a typical gap) below the other first starts' in 1.0%, and such a form of another defect in 2.4%. That test covered only neutral states. r²SCAN+rVV10 relaxed the lowest few at each charge in the main cell of 108 sites at Γ, and HSE06, which has no dispersion here, relaxed the lowest few of those, and each charge's shape at the next. r²SCAN+rVV10 also tried HSE06's lowest. rev-vdW-DF2 relaxed only r²SCAN+rVV10's lowest, or failing that HSE06's. Each of these three functionals has its own lattice, which is held. Forces were brought under 0.025 eV/Å. The charges from −2 to +2 were tried. The screened hybrid is a single point on HSE06's structure. It is r²SCAN with a share of exact exchange that follows the sheet's calculated screening, from 6% at short range to 100% at long range. Spin–orbit coupling is only in the values that name it, which are single points with any moment along the normal. Each listed charge's lowest state in the main cell was tested by our DFT code's search for lower electronic states. A charged cell is corrected to a lone defect by our own form of the dielectric-slab correction (after Komsa and others, Phys. Rev. X 4, 031044), with r²SCAN+rVV10's static polarisabilities and the far atoms' potentials.", "lab_check_and_known_error": "This kind missed its lab check for levels, sites and ionisation energies, and passed it for the type of doping. The levels were measured by tunnelling in Mo and W dichalcogenides on substrates, while these sheets are free, and are themselves uncertain by 0.1 to 0.35 eV. With spin–orbit shifts added, HSE06's one-electron levels missed 21 measured depths by 0.30 eV on average (14% of the gap, against a mark of 10%), mostly by being shallower, and ordered 87% of clearly different pairs rightly. Its charge transition levels missed 12 by 0.29 eV (15%), the screened hybrid's by 0.27 (14%), and both ordered only 55% rightly. HSE06 had the measured type of doping in 24 of 26 cases, and the site, shape or spin in 10 of 14, some of them measured on thicker crystals, and two hosts' ionisation energies missed by 3% on average. Before doubtful measurements were set aside those were 25 of 29, 10 of 15 and, for three hosts, 6%. No formation energy was checked against a measurement. In r²SCAN+rVV10, and mostly in Mo and W dichalcogenides, a cell about twice as large moved formation energies and levels by 0.02 eV on average (under 1% of the mean energy or gap), though a shallow carrier's can move by 0.2. In that functional VASP repeated 49 formation energies to 0.02 eV on average (0.7% of their mean size), and 99 levels to under 0.01 eV (0.3% of the gap). In 59 cases from across this kind, a search with three times the starts found an HSE06 state that was over 0.1 eV lower (4% of a typical gap) at 10 of 195 charges, by up to 0.85 eV, though at none in a Mo or W dichalcogenide.", "definitions": "A defect counts as named while its guests stay near their sites and no other atom leaves its own by most of a bond. Other defects of the same atoms, such as swaps, weren't searched in full. Charge transition levels are thermodynamic, between the lowest shapes and spins found at each charge, and include the weakly screened energy of charging a sheet in vacuum. Of the band gaps, only the screened hybrid's and G₀W₀'s have that energy too, so a level just beyond another method's edge (a negative depth) can be inside a free sheet's gap. The screened hybrid's depths can be a few tenths of an eV too large, as its gap is mostly wider than G₀W₀'s and lacks spin–orbit coupling. A substrate or a dielectric would narrow the gap, and make donors and acceptors shallower. A carrier spreads over the cell if its mean weight on the outer half of the atoms is over 60% of that on all. A charge that is only such a carrier isn't counted, and a method that doesn't hold a charge has no value for its levels. A defect that is positive at mid-gap acts as a donor, and one that is negative as an acceptor, while a neutral one may still be a deep trap. There two charges are given where a level lies within 0.1 eV, and a neutral defect's spread carrier counts as given up. The screening length is 2π times the in-plane polarisability. One-electron levels are Kohn–Sham eigenvalues above that method's valence band, aligned by the far atoms with no charge correction. They're among the ten bands on either side of the last filled one, less those that spread over the cell. Without spin or spin–orbit coupling each holds two electrons. HSE06's solid reservoirs have r²SCAN+rVV10's cells, which are scaled to its own minimum unless they hold layers, chains or molecules. In a limit that is rich in one of the host's elements, the monolayer sets the other's, and no further compound is considered. A method in which the monolayer is unstable against its elements has no such limits. Heights count from the bent sheet, and nearest atoms are in Å from the defect's middle, with z along the normal. Moments are Hirshfeld's. A small v is a vacancy.", "notes": ["Al_Mo–O_S(+1) has another spin within 0.05 eV in HSE06, so its spin is undecided.", "Al_Mo–O_S(+1) has opposed moments in HSE06, which favours them, so it may be a broken-symmetry stand-in for the true spin state. Its largest moment is 0.4 μB there, and 0.4 in r²SCAN+rVV10.", "Al_Mo–O_S(0) has another spin within 0.05 eV in HSE06, so its spin is undecided.", "Al_Mo–O_S(0) has opposed moments in HSE06, which favours them, so it may be a broken-symmetry stand-in for the true spin state. Its largest moment is 0.4 μB there, and 0.4 in r²SCAN+rVV10.", "Al_Mo–O_S(-1) has another spin within 0.05 eV in HSE06, so its spin is undecided.", "Al_Mo–O_S(-1) has opposed moments in HSE06, which favours them, so it may be a broken-symmetry stand-in for the true spin state. Its largest moment is 0.5 μB there, and 0.4 in r²SCAN+rVV10.", "In r²SCAN+rVV10 the level to the charge +2 lies well inside the valence band, and isn't listed.", "In HSE06 the charge +1 is stable over less than 0.15 eV, which is within the method's error.", "In HSE06 the charge -2 is stable over less than 0.15 eV, which is within the method's error."], "host_values": {"lattice_constants_Å": {"HSE06": [3.15], "r²SCAN+rVV10": [3.172], "rev-vdW-DF2": [3.17]}, "bonds_in_HSE06_Å": {"Mo–S": [2.39]}, "band_gap_eV": {"HSE06": 2.22, "screened hybrid": 2.75, "r²SCAN+rVV10": 1.77, "rev-vdW-DF2": 1.73, "r²SCAN+rVV10 with spin–orbit coupling": 1.73, "G₀W₀ from r²SCAN, on HSE06's structure": 2.49}, "valence_band_from_the_vacuum_eV": {"HSE06": -6.38, "screened hybrid": -6.66, "r²SCAN+rVV10": -6.16, "rev-vdW-DF2": -6.16, "r²SCAN+rVV10 with spin–orbit coupling": -6.12}, "static_screening_length_in_r²SCAN+rVV10_Å": 42.2, "formation_energy_eV_per_formula_unit": {"HSE06": -2.92, "r²SCAN+rVV10": -2.78, "rev-vdW-DF2": -2.68}}, "formation_energy_when_neutral_eV": {"from fcc Al, O₂ gas, bcc Mo and α-S": {"HSE06": 1.93, "r²SCAN+rVV10": 1.38, "rev-vdW-DF2": 1.46}, "on the two limits": "They are lower bounds, since a guest's own compounds with the host's elements may form first, which can raise them by several eV.", "Mo-rich, with Al from fcc Al and O from O₂ gas": {"HSE06": 0.47, "r²SCAN+rVV10": -0.01, "rev-vdW-DF2": 0.13}, "S-rich, with Al from fcc Al and O from O₂ gas": {"HSE06": -1.0, "r²SCAN+rVV10": -1.4, "rev-vdW-DF2": -1.21}}, "energy_to_part_it_into_its_two_neutral_defects_eV": {"HSE06": 0.5, "r²SCAN+rVV10": 0.46, "rev-vdW-DF2": 0.47}, "charge_with_the_Fermi_level_at_mid_gap": {"HSE06": "0 or -1", "screened hybrid": "0", "r²SCAN+rVV10": "0 or -1", "rev-vdW-DF2": "0 or -1"}, "charges_stable_within_the_gap": {"HSE06": [1, 0, -1, -2], "screened hybrid": [1, 0, -1, -2]}, "charge_transition_levels": [{"transition": "(+1/0)", "from_the_vacuum_eV": {"HSE06": -6.3, "screened hybrid": -6.28, "r²SCAN+rVV10": -6.24, "rev-vdW-DF2": -6.15, "r²SCAN+rVV10 with spin–orbit coupling": -6.23}, "above_the_valence_band_eV": {"HSE06": 0.07, "screened hybrid": 0.38, "r²SCAN+rVV10": -0.08, "rev-vdW-DF2": 0.01, "r²SCAN+rVV10 with spin–orbit coupling": -0.11}, "below_the_conduction_band_eV": {"HSE06": 2.15, "screened hybrid": 2.37, "r²SCAN+rVV10": 1.85, "rev-vdW-DF2": 1.72, "r²SCAN+rVV10 with spin–orbit coupling": 1.84}}, {"transition": "(0/-1)", "from_the_vacuum_eV": {"HSE06": -5.17, "screened hybrid": -5.17, "r²SCAN+rVV10": -5.19, "rev-vdW-DF2": -5.27, "r²SCAN+rVV10 with spin–orbit coupling": -5.18}, "above_the_valence_band_eV": {"HSE06": 1.21, "screened hybrid": 1.49, "r²SCAN+rVV10": 0.97, "rev-vdW-DF2": 0.89, "r²SCAN+rVV10 with spin–orbit coupling": 0.94}, "below_the_conduction_band_eV": {"HSE06": 1.02, "screened hybrid": 1.26, "r²SCAN+rVV10": 0.79, "rev-vdW-DF2": 0.84, "r²SCAN+rVV10 with spin–orbit coupling": 0.79}}, {"transition": "(-1/-2)", "from_the_vacuum_eV": {"HSE06": -4.2, "screened hybrid": -4.19, "r²SCAN+rVV10": -4.21, "rev-vdW-DF2": -4.3, "r²SCAN+rVV10 with spin–orbit coupling": -4.21}, "above_the_valence_band_eV": {"HSE06": 2.17, "screened hybrid": 2.46, "r²SCAN+rVV10": 1.95, "rev-vdW-DF2": 1.86, "r²SCAN+rVV10 with spin–orbit coupling": 1.92}, "below_the_conduction_band_eV": {"HSE06": 0.05, "screened hybrid": 0.29, "r²SCAN+rVV10": -0.18, "rev-vdW-DF2": -0.13, "r²SCAN+rVV10 with spin–orbit coupling": -0.19}}], "agreement_of_the_methods": "HSE06, r²SCAN+rVV10 and rev-vdW-DF2 agree on the sign of the formation energy from the elements, and span 0.55 eV, or 28% of the largest. HSE06, screened hybrid, r²SCAN+rVV10 and rev-vdW-DF2 agree on its charge at mid-gap, though a level lies close to there. From the vacuum, the 4 functionals' (+1/0) levels span 0.15 eV, or 7% of HSE06's gap. From the vacuum, the 4 functionals' (0/-1) levels span 0.10 eV, or 5% of HSE06's gap. From the vacuum, the 4 functionals' (-1/-2) levels span 0.11 eV, or 5% of HSE06's gap.", "states": [{"charge": 1, "method": "HSE06", "net_spin_μB": 0, "structure": "One Al lies 0.35 Å along the normal from a site of Mo, with 1 O at 1.82 Å, 4 S at 2.30, 2.32, 2.42 and 2.53 Å and 6 Mo at 3.18 (×3), 3.20 and 3.25 (×2) Å. From it, that site's other neighbours are 1 S at 3.01 Å. One O lies 0.67 Å inwards and 0.05 Å sideways from a site of S, with 1 Al at 1.82 Å and 2 Mo at 2.05 and 2.08 Å. The two sites are 2.39 Å apart. The Al and the O are 1.82 Å apart.", "largest_moments_μB": ["Mo 0.44", "Mo -0.39", "Mo -0.36", "Mo 0.33", "S -0.07", "Mo 0.06"], "Bader_charges_e": ["Al +2.41", "O -1.34"], "one_electron_levels_in_the_gap_eV": {"HSE06": ["0.08: up, filled, 65% on Mo, 33% on S", "0.77: up, empty, 59% on Mo, 37% on S", "1.06: up, empty, 66% on Mo, 29% on S", "2.05: up, empty, 78% on Mo, 21% on S", "0.87: down, empty, 62% on Mo, 34% on S", "1.17: down, empty, 65% on Mo, 30% on S"], "r²SCAN+rVV10 with spin–orbit coupling": ["0.08: filled", "0.35: empty", "0.44: empty", "0.55: empty", "0.66: empty", "1.56: empty", "1.59: empty"]}, "charge_correction_eV": 0.72, "nearest_atoms": ["Al 0.01 -0.88 0.34", "O -0.01 0.88 0.81", "Mo -1.47 1.88 -0.21", "Mo 1.53 1.86 -0.17", "S 1.47 -1.72 -1.39", "S -1.57 -1.78 -1.42", "S 1.65 -1.79 1.67", "S -1.68 -1.81 1.64", "S 0.00 1.15 -1.89", "S -3.03 0.93 1.43", "S 3.07 0.97 1.49", "S -1.53 3.60 1.44", "S 1.54 3.62 1.45", "Mo 1.60 -3.63 0.08", "Mo 3.19 -0.88 0.02", "Mo -1.62 -3.66 0.07", "Mo -3.22 -0.94 -0.01"], "next_states_found": [{"higher_by_eV": {"HSE06": 0.02}, "net_spin_μB": 2, "structure": "One Al lies 0.35 Å along the normal from a site of Mo, with 1 O at 1.82 Å, 4 S at 2.29, 2.32, 2.41 and 2.54 Å and 6 Mo at 3.17 (×2), 3.20 (×2) and 3.25 (×2) Å. From it, that site's other neighbours are 1 S at 3.00 Å. One O lies 0.67 Å inwards and 0.05 Å sideways from a site of S, with 1 Al at 1.82 Å and 2 Mo at 2.05 and 2.08 Å. The two sites are 2.39 Å apart. The Al and the O are 1.82 Å apart."}, {"higher_by_eV": {"HSE06": 0.1}, "net_spin_μB": 0, "structure": "One Al lies 0.47 Å along the normal and 0.05 Å sideways from a site of Mo, with 1 O at 1.83 Å, 4 S at 2.27 (×2) and 2.47 (×2) Å and 6 Mo at 3.13 (×2), 3.22 (×2) and 3.28 (×2) Å. From it, that site's other neighbours are 1 S at 3.29 Å. One O lies 0.73 Å inwards and 0.06 Å sideways from a site of S, with 1 Al at 1.83 Å and 2 Mo at 2.06 Å. The two sites are 2.39 Å apart. The sheet bends by 0.2 Å across the cell. The Al and the O are 1.82 Å apart."}]}, {"charge": 0, "method": "HSE06", "net_spin_μB": 1, "structure": "One Al lies 0.05 Å along the normal and 0.12 Å sideways from a site of Mo, with 1 O at 1.86 Å, 5 S at 2.40 (×2), 2.44 (×2) and 2.54 Å and 6 Mo at 3.04 (×2), 3.21 (×2) and 3.29 (×2) Å. One O lies 0.62 Å inwards from a site of S, with 1 Al at 1.86 Å and 2 Mo at 2.06 Å. The two sites are 2.39 Å apart. The Al and the O are 1.86 Å apart.", "largest_moments_μB": ["Mo 0.44", "Mo 0.44", "Mo -0.39", "Mo -0.39", "Mo 0.36", "Mo 0.36"], "Bader_charges_e": ["Al +2.41", "O -1.31"], "one_electron_levels_in_the_gap_eV": {"HSE06": ["0.15 (×2): up, filled, 65% on Mo, 32% on S", "1.22: up, empty, 66% on Mo, 30% on S", "2.05: up, empty, 77% on Mo, 22% on S", "0.13: down, filled, 64% on Mo, 34% on S", "1.21: down, empty, 63% on Mo, 33% on S", "1.35: down, empty, 65% on Mo, 29% on S"], "r²SCAN+rVV10 with spin–orbit coupling": ["0.11 (×2): filled", "0.17: filled", "0.71 (×2): empty", "0.83: empty"]}, "nearest_atoms": ["Al 0.00 -0.83 0.01", "O 0.00 0.83 0.86", "Mo -1.51 1.81 -0.13", "Mo 1.51 1.81 -0.13", "S 1.59 -1.82 1.51", "S -1.59 -1.82 1.51", "S 1.59 -1.85 -1.53", "S -1.59 -1.85 -1.53", "S 0.00 0.96 -1.80", "S 3.07 0.88 1.47", "S -3.07 0.88 1.47", "S -1.54 3.56 1.48", "S 1.54 3.56 1.48", "Mo 1.62 -3.70 0.00", "Mo -1.62 -3.70 0.00", "Mo 3.21 -0.96 -0.03", "Mo -3.21 -0.96 -0.03"], "next_states_found": [{"higher_by_eV": {"HSE06": 0.01}, "net_spin_μB": 3, "structure": "One Al lies 0.08 Å along the normal and 0.11 Å sideways from a site of Mo, with 1 O at 1.86 Å, 5 S at 2.39 (×2), 2.44 (×2) and 2.55 Å and 6 Mo at 3.05 (×2), 3.21 (×2) and 3.30 (×2) Å. One O lies 0.61 Å inwards from a site of S, with 1 Al at 1.86 Å and 2 Mo at 2.06 Å. The two sites are 2.38 Å apart. The Al and the O are 1.86 Å apart."}]}, {"charge": -1, "method": "HSE06", "net_spin_μB": 0, "structure": "One Al lies 0.09 Å along the normal and 0.07 Å sideways from a site of Mo, with 1 O at 1.86 Å, 5 S at 2.37 (×2), 2.40 (×2) and 2.67 Å and 6 Mo at 3.09 (×2), 3.20 (×2) and 3.24 (×2) Å. One O lies 0.66 Å inwards and 0.05 Å sideways from a site of S, with 1 Al at 1.86 Å and 2 Mo at 2.05 Å. The two sites are 2.39 Å apart. The Al and the O are 1.87 Å apart.", "largest_moments_μB": ["Mo 0.50", "Mo -0.49", "Mo -0.26", "Mo 0.26", "Mo 0.14", "Mo -0.14"], "Bader_charges_e": ["Al +2.42", "O -1.31"], "one_electron_levels_in_the_gap_eV": {"HSE06": ["0.30: up, filled, 61% on Mo, 35% on S", "0.53: up, filled, 63% on Mo, 34% on S", "1.44: up, empty, 64% on Mo, 31% on S", "0.30: down, filled, 61% on Mo, 35% on S", "0.53: down, filled, 63% on Mo, 34% on S", "1.44: down, empty, 64% on Mo, 31% on S"], "r²SCAN+rVV10 with spin–orbit coupling": ["0.30 (×2): filled", "0.49 (×2): filled", "0.93 (×2): empty"]}, "charge_correction_eV": 0.78, "nearest_atoms": ["Al 0.00 -0.85 0.05", "O 0.00 0.85 0.82", "Mo -1.51 1.84 -0.15", "Mo 1.51 1.84 -0.15", "S 1.56 -1.81 -1.51", "S -1.56 -1.81 -1.51", "S 1.59 -1.79 1.53", "S -1.59 -1.79 1.53", "S 0.00 1.04 -1.84", "S 3.06 0.91 1.46", "S -3.06 0.91 1.46", "S -1.54 3.59 1.47", "S 1.54 3.59 1.47", "Mo 1.57 -3.68 0.02", "Mo -1.57 -3.68 0.02", "Mo 3.20 -0.94 -0.03", "Mo -3.20 -0.94 -0.03"], "next_states_found": [{"higher_by_eV": {"HSE06": 0.0}, "net_spin_μB": 2, "structure": "One Al lies 0.16 Å along the normal from a site of Mo, with 1 O at 1.85 Å, 4 S at 2.34 (×2) and 2.40 (×2) Å and 6 Mo at 3.13 (×2) and 3.21 (×4) Å. From it, that site's other neighbours are 1 S at 2.80 Å. One O lies 0.68 Å inwards and 0.06 Å sideways from a site of S, with 1 Al at 1.85 Å and 2 Mo at 2.06 Å. The two sites are 2.38 Å apart. The Al and the O are 1.85 Å apart."}, {"higher_by_eV": {"HSE06": 0.04}, "net_spin_μB": 2, "structure": "One Al lies 0.15 Å sideways from a site of Mo, with 1 O at 1.86 Å, 5 S at 2.37, 2.41, 2.44 and 2.48 (×2) Å and 5 Mo at 2.99, 3.03, 3.15 and 3.27 (×2) Å. One O lies 0.61 Å inwards and 0.05 Å sideways from a site of S, with 1 Al at 1.86 Å and 2 Mo at 2.04 and 2.09 Å. The two sites are 2.38 Å apart. The Al and the O are 1.85 Å apart."}]}, {"charge": -2, "method": "HSE06", "net_spin_μB": 1, "structure": "One Al lies 0.13 Å sideways from a site of Mo, with 1 O at 1.87 Å, 5 S at 2.34, 2.37, 2.45 (×2) and 2.52 Å and 5 Mo at 3.01, 3.05, 3.15 and 3.25 (×2) Å. One O lies 0.63 Å inwards from a site of S, with 1 Al at 1.87 Å and 2 Mo at 2.03 and 2.08 Å. The two sites are 2.39 Å apart. The Al and the O are 1.88 Å apart.", "largest_moments_μB": ["Mo 0.47", "Mo 0.30", "Mo 0.12", "Mo -0.07"], "Bader_charges_e": ["Al +2.42", "O -1.30"], "one_electron_levels_in_the_gap_eV": {"HSE06": ["0.45: up, filled, 60% on Mo, 36% on S", "0.58: up, filled, 62% on Mo, 35% on S", "0.84: up, filled, 65% on Mo, 30% on S", "0.65: down, filled, 61% on Mo, 35% on S", "0.81: down, filled, 63% on Mo, 32% on S", "1.59: down, empty, 64% on Mo, 31% on S"], "r²SCAN+rVV10 with spin–orbit coupling": ["0.02 (×2): filled", "0.44: filled", "0.62: filled", "0.70: filled", "0.76 (×2): filled", "1.07: empty"]}, "charge_correction_eV": 3.1, "nearest_atoms": ["Al -0.03 -0.83 -0.03", "O 0.03 0.83 0.85", "Mo 1.50 1.81 -0.13", "Mo -1.53 1.78 -0.13", "S -1.53 -1.79 1.49", "S 1.60 -1.83 1.49", "S -1.53 -1.85 -1.54", "S 1.61 -1.87 -1.52", "S 0.01 0.96 -1.80", "S 3.07 0.86 1.46", "S -3.07 0.89 1.48", "S -1.53 3.55 1.48", "S 1.55 3.56 1.48", "Mo -3.17 -0.92 -0.05", "Mo -1.56 -3.71 0.00", "Mo 1.61 -3.72 0.01", "Mo 3.22 -0.99 -0.03"]}], "lowest_neutral_shapes_of_the_search": [{"method": "r²SCAN+rVV10, roughly, in the small cell", "above_the_lowest_eV": 0.0, "net_spin_μB": 1, "structure": "One Al lies 0.07 Å along the normal and 0.11 Å sideways from a site of Mo, with 1 O at 1.86 Å, 5 S at 2.41 (×2), 2.45 (×2) and 2.57 Å and 4 Mo at 3.06 (×2) and 3.22 (×2) Å. One O lies 0.63 Å inwards and 0.06 Å sideways from a site of S, with 1 Al at 1.86 Å and 2 Mo at 2.08 Å. The two sites are 2.40 Å apart. The Al and the O are 1.86 Å apart."}, {"method": "r²SCAN+rVV10, roughly, in the small cell", "above_the_lowest_eV": 1.3, "net_spin_μB": 1, "structure": "One Al lies 0.62 Å sideways from a site of Mo, with 1 O at 1.82 Å, 5 S at 2.32, 2.34 (×2), 2.44 and 2.57 Å and 3 Mo at 2.65, 2.76 and 3.13 Å. One O lies 0.54 Å inwards from a site of S, with 1 Al at 1.82 Å and 2 Mo at 2.09 and 2.12 Å. The two sites are 2.40 Å apart. Of the host's atoms, these have drawn together: S–S from 3.11 to 2.11 Å. The Al and the O are 1.82 Å apart."}, {"method": "r²SCAN+rVV10, roughly, in the small cell", "above_the_lowest_eV": 1.37, "net_spin_μB": 1, "structure": "One Al lies 0.14 Å along the normal and 0.49 Å sideways from a site of Mo, with 1 O at 1.87 Å, 4 S at 2.26, 2.28 and 2.33 (×2) Å and 4 Mo at 2.80 (×2) and 3.27 (×2) Å. From it, that site's other neighbours are 1 S at 2.89 Å. One O lies 0.13 Å along the normal and 1.39 Å sideways from a site of Mo, with 1 S at 1.73 Å, 1 Al at 1.87 Å and 2 Mo at 2.19 and 2.22 Å. A site of S is empty, and around it Mo–Mo is 3.27 Å, against 3.17 Å in the perfect sheet. The two sites are 2.40 Å apart. The Al and the O are 1.88 Å apart."}], "run_times": ["r²SCAN+rVV10 single point in our DFT code (48 atoms): 16 s on 4 vCPUs (AMD EPYC).", "r²SCAN+rVV10 rough relaxations of the search, up to eight in turn, in our DFT code, 20 runs (48 atoms): 34 to 1,354 s each on 4 vCPUs (AMD EPYC 9755).", "relaxations with a learned potential, and not DFT (48 atoms): 4 s on one shared H100.", "r²SCAN+rVV10 single point in our DFT code, 6 runs (108 atoms): 28 to 152 s each on 16 vCPUs (AMD EPYC, AMD EPYC 9755).", "r²SCAN+rVV10 relaxation in our DFT code, 11 runs (108 atoms): 97 to 803 s each on 16 vCPUs (AMD EPYC 9755, Intel Xeon 6975P-C).", "HSE06 single point in our DFT code (108 atoms): 13 s on one H200.", "HSE06 relaxation in our DFT code, 14 runs (108 atoms): 15 to 32 s each on one H100.", "HSE06 search for a lower electronic state in our DFT code, 4 runs (108 atoms): 40 to 47 s each on one H100.", "r²SCAN+rVV10 search for a lower electronic state in our DFT code, 5 runs (108 atoms): 374 to 2,407 s each on 16 vCPUs (AMD EPYC 9755).", "screened hybrid single point in our DFT code (108 atoms): 24 s on one H200.", "screened hybrid single point with a search for a lower electronic state in our DFT code, 4 runs (108 atoms): 91 to 121 s each on one H100.", "rev-vdW-DF2 single point in our DFT code (108 atoms): 30 s on 16 vCPUs (AMD EPYC).", "rev-vdW-DF2 relaxation with a search for a lower electronic state in our DFT code, 4 runs (108 atoms): 355 to 532 s each on 16 vCPUs (AMD EPYC 9755, Intel Xeon 6975P-C).", "r²SCAN+rVV10 spin–orbit single point in our DFT code (108 atoms): 11 s on one H200.", "r²SCAN+rVV10 spin–orbit single point with a search for a lower electronic state in our DFT code, 4 runs (108 atoms): 35 to 44 s each on one H100."]}